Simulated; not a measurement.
{"formula": "Rh4Sn3Ge", "space_group": "Pm", "property": "Mössbauer parameters", "of": {"nucleus": "119Sn"}, "method": {"name": "r²SCAN", "program": "dft", "known_error": "In our tests its isomer shifts missed 27 measured ones by 0.12 mm/s on average, and its splittings were typically a quarter off, and too large for tin(II)."}, "notes": ["The parameters are for atoms at rest. Velocities are for the γ ray of 23.87 keV. The splitting has the sign of eQVzz, for the excited level's tabulated quadrupole moment Q of −132 mb (Stone, IAEA, INDC(NDS)-0833, 2021). A site's number counts its element's sites in the structure's order.", "The isomer shift is against CaSnO₃ or SnO₂, from the density at the nucleus by a straight line that is fitted to the measured shifts of 27 sites. How well it ranks similar crystals hasn't been tested.", "Spin–orbit coupling is left out, which can move the gradients at and beside Sn. In our tests it moved some heavy elements' by next to nothing, and Bi's in Bi₂Se₃ by over half.", "Where the asymmetry is near 1, the signs and Vzz's axis say little."], "structure": {"cell": {"a": 5.788, "b": 3.796, "c": 6.531, "beta": 90.19}, "sites": [["Rh", "1a", 0, 0, 0], ["Rh", "1a", 0.4799, 0, 0.9413], ["Rh", "1b", 0.0094, 0.5, 0.4647], ["Rh", "1b", 0.4924, 0.5, 0.5366], ["Sn", "1a", 0.2896, 0, 0.3161], ["Sn", "1a", 0.7851, 0, 0.6464], ["Sn", "1b", 0.7094, 0.5, 0.1533], ["Ge", "1b", 0.2097, 0.5, 0.8239]], "relaxed_in": "r²SCAN", "starting_structure": "a calculated one from the Open Quantum Materials Database"}, "values": {"sites": {"Sn1": {"isomer_shift_mm_per_s": 1.74, "quadrupole_splitting_mm_per_s": 0.62, "Vzz_1e21_V_per_m2": -6.57, "asymmetry": 0.92, "Vzz_axis": "at 26° to its shortest bond (to Rh)"}, "Sn2": {"isomer_shift_mm_per_s": 1.76, "quadrupole_splitting_mm_per_s": -0.6, "Vzz_1e21_V_per_m2": 7.08, "asymmetry": 0.37, "Vzz_axis": "at 83° to its shortest bond (to Rh)"}, "Sn3": {"isomer_shift_mm_per_s": 1.79, "quadrupole_splitting_mm_per_s": 0.64, "Vzz_1e21_V_per_m2": 6.66, "asymmetry": 0.99}}, "mean_isomer_shift_mm_per_s": 1.76}, "ground_state": {"method": "r²SCAN", "program": "dft", "energy_above_hull_meV_per_atom": 40, "magnetic_order": "none"}, "notes_on_the_results": {"notes": ["At Sn3 the asymmetry is so near 1 that the quadrupole splitting and Vzz have no sign.", "By Löwdin's projections, Sn1's valence shell holds 1.38 s and 2.50 p electrons, of which the p orbital along the axis of Vzz holds 0.87 electrons, and the two across it 0.82 each on average; Sn2's valence shell holds 1.38 s and 2.48 p electrons, of which the p orbital along the axis of Vzz holds 0.78 electrons, and the two across it 0.85 each on average; Sn3's valence shell holds 1.41 s and 2.50 p electrons, of which the p orbital along the axis of Vzz holds 0.80 electrons, and the two across it 0.85 each on average. These counts move charge from anions to cations, so they compare only between sites with like neighbours, and to about 0.03 electron. In our tests an imbalance of under 0.2 electron followed the gradient poorly. In a few test crystals an s electron was worth about +3.6 mm/s of shift, and a p electron −0.4."]}, "run_times": {"this_property": ["r²SCAN single point with electric field gradients, 2 runs (8 atoms): 41 s (1,260 k-points) and 70 s (2,700 k-points) on 16 vCPUs (AMD EPYC).", "r²SCAN single point (8 atoms, 616 k-points): 26 s on 16 vCPUs (AMD EPYC).", "Together these used 37 vCPU-minutes."]}}